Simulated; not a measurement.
{"formula": "Mg6Sn2Ge", "space_group": "Immm", "property": "phonon spectrum", "method": {"name": "harmonic phonons by finite displacements in r²SCAN", "program": "The DFT code for the forces and phonopy 4.13 for the interpolation, with our own scripts for the force constants and sums", "known_error": "In our tests of r²SCAN on insulators without moments, the highest optical frequency at Γ, without any longitudinal shift, was typically 1.3% from the measured one (91 crystals) and the entropy at 298 K 1.2% (62), with nine in ten within about 6 and 4%, but one soft polar mode was 30% too low."}, "notes": ["The force constants are from frozen waves at 5 distinct wavevectors, on a superlattice that is at least 9 Å across.", "The LO–TO splitting is from Born charges and ε∞ found by perturbation theory with r²SCAN.", "On a superlattice under 10 Å across the displacements may be off by 5% or more, since it has few of the long waves on which they rest.", "The sums over the modes are given whether or not the crystal survives to each temperature, and leave out anharmonicity and thermal expansion.", "An instability between the calculated wavevectors could be missed, as could a weak one to a uniform strain.", "The Debye temperature is that of a Debye spectrum with the same mean frequency, and can lie far from the usual one, which rests on the sound waves.", "The dispersion's lines are in the reciprocal axes of the conventional cell, and run from Γ up to the wave that doubles the primitive cell. A point with * is interpolated, which is least sure for the lowest branches, and can make a real mode imaginary. At ζ = 0 the longitudinal modes have their shift for that direction. On a superlattice under 10 Å across, a low mode with * can be off by half or more, as one was in our test of HfVGe.", "Wavevectors q are in the reciprocal axes of the conventional cell.", "The values leave out spin–orbit coupling.", "The remaining notes are on the crystal's structure and ground state.", "With spin–orbit coupling a gap in r²SCAN is usually too narrow, so it needn't be nearer the real one than the gap without."], "caution": "The crystal's structure or ground state is in some doubt; see the notes after the results.", "structure": {"cell": {"a": 4.691, "b": 6.639, "c": 14.049}, "sites": [["Mg", "4g", 0, 0.2618, 0], ["Mg", "8l", 0, 0.2435, 0.3393], ["Sn", "4i", 0, 0, 0.1662], ["Ge", "2c", 0.5, 0.5, 0]], "relaxed_in": "r²SCAN", "starting_structure": "a calculated one from the Alexandria database"}, "values": {"has_imaginary_modes": false, "highest_frequency_cm-1": 312, "optical_frequencies_at_gamma_cm-1": [79, 102, 102, 114, 121, 137, 156, 157, 167, 187, 193, 193, 194, 203, 205, 221, 233, 234, 236, 237, 238, 238, 275, 278], "frequencies_at_zone_boundary_cm-1": {"q = (0, 1/2, 1/2)": [59, 62, 67, 79, 81, 82, 108, 124, 137, 173, 180, 184, 184, 194, 203, 207, 212, 214, 217, 222, 230, 232, 233, 235, 265, 270, 274], "q = (0, 0, 1)": [60, 65, 69, 74, 91, 97, 100, 115, 143, 150, 155, 158, 185, 185, 198, 210, 211, 214, 215, 218, 222, 229, 241, 243, 264, 270, 312], "q = (1/2, 1/2, 0)": [64, 66, 88, 94, 100, 114, 121, 139, 143, 155, 156, 170, 174, 190, 205, 207, 208, 213, 216, 218, 220, 222, 240, 255, 260, 269, 272], "q = (1/2, 0, 1/2)": [85, 86, 87, 90, 99, 112, 115, 136, 146, 149, 154, 156, 165, 173, 175, 183, 187, 203, 221, 224, 236, 244, 246, 247, 265, 270, 312]}, "dispersion_cm-1": {"(ζ, 0, 0)": {"ζ = 0": [0, 0, 0, 79, 102, 102, 114, 121, 137, 156, 157, 167, 187, 193, 194, 203, 205, 221, 223, 234, 236, 237, 238, 238, 247, 275, 278], "ζ = 1/2*": [83, 85, 86, 91, 98, 111, 116, 137, 141, 146, 157, 161, 161, 166, 176, 178, 196, 217, 217, 227, 229, 239, 242, 248, 266, 289, 299], "ζ = 1": [60, 65, 69, 74, 91, 97, 100, 115, 143, 150, 155, 158, 185, 185, 198, 210, 211, 214, 215, 218, 222, 229, 241, 243, 264, 270, 312]}, "(0, ζ, 0)": {"ζ = 0": [0, 0, 0, 79, 102, 102, 114, 121, 137, 156, 157, 167, 187, 193, 193, 195, 205, 221, 233, 234, 236, 237, 238, 238, 244, 275, 278], "ζ = 1/2*": [59, 63, 70, 75, 75, 82, 106, 130, 140, 174, 179, 182, 185, 195, 199, 208, 210, 215, 218, 219, 225, 229, 241, 243, 264, 265, 276], "ζ = 1": [60, 65, 69, 74, 91, 97, 100, 115, 143, 150, 155, 158, 185, 185, 198, 210, 211, 214, 215, 218, 222, 229, 241, 243, 264, 270, 312]}, "(0, 0, ζ)": {"ζ = 0": [0, 0, 0, 79, 102, 102, 114, 121, 138, 156, 157, 167, 187, 193, 193, 194, 203, 221, 233, 234, 236, 237, 238, 238, 246, 275, 278], "ζ = 1/2*": [34, 41, 58, 75, 93, 101, 105, 127, 127, 150, 154, 174, 176, 194, 195, 200, 212, 217, 226, 228, 230, 234, 238, 239, 255, 272, 299], "ζ = 1": [60, 65, 69, 74, 91, 97, 100, 115, 143, 150, 155, 158, 185, 185, 198, 210, 211, 214, 215, 218, 222, 229, 241, 243, 264, 270, 312]}}, "density_of_states": {"bin_width_cm-1": 20, "percent_of_modes": [0, 0, 2, 7, 10, 5, 8, 6, 10, 10, 10, 14, 8, 7, 2, 0]}, "mean_frequency_cm-1": 176, "mean_frequency_by_element_cm-1": {"Mg": 203, "Sn": 112, "Ge": 139}, "debye_temperature_of_the_mean_frequency_K": 337, "widest_gap_cm-1": 0, "zero_point_energy_meV_per_atom": 32.6, "vibrational_free_energy_meV_per_atom": {"50 K": 32, "100 K": 29, "200 K": 11, "298 K": -17, "600 K": -147, "1000 K": -378}, "vibrational_entropy_J_per_K_mol_atoms": {"50 K": 2.8, "100 K": 10.1, "200 K": 23.1, "298 K": 32.1, "600 K": 49.0, "1000 K": 61.6}, "isochoric_heat_capacity_J_per_K_mol_atoms": {"50 K": 6.2, "100 K": 15.1, "200 K": 21.6, "298 K": 23.3, "600 K": 24.5, "1000 K": 24.8}, "isochoric_specific_heat_at_298_K_J_per_g_K": 0.461, "mean_on_site_force_constant_N_per_m": {"Mg": 63, "Sn": 106, "Ge": 93}, "rms_displacement_along_one_axis_at_298_K_Å": {"Mg": 0.11, "Sn": 0.093, "Ge": 0.093}, "rms_displacement_along_one_axis_at_0_K_Å": {"Mg": 0.062, "Sn": 0.039, "Ge": 0.044}, "rms_displacement_by_axis_at_298_K_Å": {"Mg": {"a": 0.111, "b": 0.11, "c": 0.108}, "Sn": {"a": 0.096, "b": 0.092, "c": 0.09}, "Ge": {"a": 0.095, "b": 0.094, "c": 0.09}}}, "ground_state": {"method": "r²SCAN", "program": "dft", "energy_above_hull_meV_per_atom": 9, "magnetic_order": "none"}, "notes_on_the_results": {"notes": ["The optical frequencies at Γ are without the shift of the longitudinal modes, which takes none above the highest.", "The zone's boundary is listed only where a wave doubles the cell. The softest mode there has 73% of its kinetic energy on Sn and 27% on Mg, and moves the atoms mostly along a.", "The spectrum has no gap wider than 6 cm⁻¹.", "The remaining notes are on the crystal's structure and ground state.", "In r²SCAN, a gap as narrow as this crystal's is often half the real one, or less."]}, "run_times": {"this_property": ["r²SCAN single point (9 atoms, 384 k-points): 26 s on 4 vCPUs (AMD EPYC).", "r²SCAN single point, 42 runs: from 16 s (9 atoms, 384 k-points) to 48 s (18 atoms, 192 k-points) on 16 vCPUs (AMD EPYC), summing to 24 min.", "r²SCAN DFPT permittivity and Born charges with their ground state (9 atoms, 200 k-points, further k-points of its own for the field's response): 1.7 min on 16 vCPUs (AMD EPYC).", "phonopy, phonon spectrum and thermal properties from given force constants (9 atoms): 3 s on 4 vCPUs (Intel Xeon).", "phonopy, phonon density of states from given force constants (9 atoms): 2 s on 4 vCPUs (Intel Xeon).", "phonopy, phonon dispersion from given force constants (9 atoms): 2 s on 4 vCPUs (Intel Xeon).", "Together these used 6.8 vCPU-hours."]}}